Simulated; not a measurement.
{"formula": "LiLaNiSn", "space_group": "F-43m", "property": "refractive index and optical absorption", "method": {"name": "r²SCAN by independent particles, moved to HSE06's gap, without excitons, local fields, phonons or spin–orbit coupling", "program": "dft", "known_error": "In our tests on 54 crystals with direct gaps over 1.2 eV, it missed the refractive index measured below the gap by 3% on average, while Abbe numbers were about a quarter too high, and absorption near the edge was often only half the measured."}, "notes": ["r²SCAN misplaces the f levels of La, so the transitions from or to them are unreliable.", "The onsets share the error of HSE06's gap. In our tests on eight compounds of Cr, Fe, Co or Ni without moments, HSE06's gap was always wider than the measured one, by 0.5 to 2.3 eV, about as much as it lay above plain r²SCAN's.", "Coordinates of k are in the reciprocal axes of the conventional cell.", "The remaining notes are on the crystal's structure and ground state.", "In an intermetallic compound, boride, carbide or silicide of a transition metal, the gap in r²SCAN can be too wide as well as too narrow."], "caution": "Some of these results are doubtful; see the notes after them.", "structure": {"cell": {"a": 6.779}, "sites": [["Li", "4a", 0, 0, 0], ["La", "4c", 0.25, 0.25, 0.25], ["Ni", "4b", 0.5, 0.5, 0.5], ["Sn", "4d", 0.75, 0.75, 0.75]], "relaxed_in": "r²SCAN", "starting_structure": "a calculated one from the Open Quantum Materials Database"}, "values": {"refractive_index_at_long_wavelengths": 4.99, "electronic_permittivity": 24.9, "refractive_index_at_589_nm": 3.92, "abbe_number": null, "onset_of_direct_absorption_at_1_per_μm_eV": 0.98, "onset_above_band_gap_eV": 0.43, "onset_of_direct_absorption_at_10_per_μm_eV": 1.03, "direct_absorption_at_589_nm_per_μm": 58, "efficiency_of_an_ideal_solar_cell_0.5_μm_thick_by_direct_absorption_percent": 12.9}, "ground_state": {"method": "r²SCAN", "program": "dft", "energy_above_hull_meV_per_atom": 74, "magnetic_order": "none"}, "notes_on_the_results": {"notes": ["Every transition is moved up by 0.10 eV, which makes the least direct gap 0.98 eV, as in HSE06. The band gap in HSE06 is 0.56 eV, and without phonons nothing is absorbed between the two.", "The transition across r²SCAN's least direct gap, at a point near k = (0.22, 0.22, 0), is allowed: its Kane energy 2|p|²/m is 1.85 eV, as a mean over polarisations.", "Up to 8 eV, the mean ε₂, smoothed by 0.1 eV, has peaks of 35 at 1.3 eV, 19 at 4.1 eV and 5.2 at 7.3 eV.", "Light of 589 nm lies above the direct gap, so the index there is the real part of a complex one, which we haven't tested and which can change fast with the wavelength. The index doesn't rise from 656 nm to 486, where it is 3.98 and 2.89, so it has no Abbe number.", "Sunlight (AM1.5G) offers 64.5 mA/cm² above the band gap of 0.56 eV, of which a film 500 nm thick on a mirror, with no reflection at its front, absorbs 49.1 by direct transitions. With only the radiative loss of a perfect absorber with that gap, a film's efficiency would be 12.9%."]}, "run_times": {"this_property": ["HSE06 single point with band energies (4 atoms, 6×6×6 k-mesh, bands at 5 k-points): 20 s on 16 vCPUs (Intel Xeon).", "r²SCAN single point with independent-particle optics (4 atoms, 432 k-points, 56 bands, k·p interpolation between the k-points): 20 s on 4 vCPUs (Intel Xeon).", "r²SCAN single point with independent-particle optics (4 atoms, 432 k-points, 1 k-point for the optics, 24 empty bands): 9 s on 4 vCPUs (Intel Xeon).", "Together these used 7.3 vCPU-minutes."]}}